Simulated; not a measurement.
{"step": "cyclo[CH(SiH2)CHCHCHCH]* → (Cp)* + SiH2*", "abbreviations": {"Cp": "cyclopentadienyl, C5H5"}, "face": "CsCl-type RuSi(110)", "about": "Part of a network of reactions for the thermal atomic layer deposition of RuSi on itself. The slab was cut from the crystal at rev-vdW-DF2's lattice (a = 2.931 Å), and is 6.3 Å thick, with its lowest 50% of atoms held and Ru and Si outermost. In rev-vdW-DF2 it had the lowest surface energy of 8 endings of 5 low-index faces that aren't polar, each in its smallest cell, at chemical potentials midway between those of the film's equilibria with its two neighbouring solids. In rev-vdW-DF2's tests of this slab with Cl, CO and an adatom, a finer k-mesh than the energies' moved an energy of adsorption by up to 0.03 eV (1.5%), a wider cell (where the site was the same) by 0.02 eV (1.1%), and more held layers by 0.04 eV (2.2%), where the percentages are of those energies' mean size. The film is taken to be this form of the crystal, though it may grow in another, or be amorphous.", "method": "Plane-wave PAW DFT in our DFT code. rev-vdW-DF2 made the structures and vibrations, from starts that learned potentials proposed, and r²SCAN+rVV10, optB88-vdW and RPBE are single points on those structures. optB88-vdW is close kin to rev-vdW-DF2, so their agreement shows little, and RPBE has no dispersion, so it binds large fragments too weakly. A star marks what is adsorbed. Each fragment is alone in its cell on a clean face, where a film that grows is crowded and rough. Energies are electronic, with no zero-point energy unless they say so. The slab is Ru32Si32, with its lowest 32 atoms held, in a cell of 0.97 nm² by 25 Å, with a dipole correction. Its k-mesh is 2×2 shifted for structures and 3×3 for energies, which are extrapolated from a Gaussian smearing of 0.2 eV. Each energy had a search for lower electronic states. rev-vdW-DF2's also tested for a magnet, and the other methods have spin only where it found one. Wavenumbers are with the slab held still, so by the reduced mass the stretch of a bond to one of its atoms is too low, by up to about half where that atom is much the lighter. Reactants and products are each at their lowest found, and apart, from runs that aren't among those timed here. Atoms count as bonded within 1.22 times the sum of their covalent radii plus 0.1 Å, and hollows of different stacking aren't told apart.", "search": "The learned potential PET-MAD began 18 scans and 40 guesses with the bonds half made, and refined the lowest, which it also tried at 24 other places. Another learned potential climbed from 32 copies of the lowest tops. DFT tried 1 of the lowest paths, and a lower one may exist. Moves between sites and conformers are taken to be faster than the step. One calculator jumped between all these structures, which is the likely cause of any warning on its trajectory's energy.", "known_errors": ["Against 15 barriers of small molecules on Ru, Rh, Ir and NiAl, derived from measurements (three are those of functionals that match molecular beams, one of them RPBE), the mean absolute error was 0.41 eV (46% of the mean size) in rev-vdW-DF2, 0.50 (55%) in r²SCAN+rVV10, 0.35 (39%) in optB88-vdW and 0.16 (18%) in RPBE. On average rev-vdW-DF2 put the 7 from the gas 0.56 eV (77%) too low, the 5 splittings on the surface 0.29 eV (31%) too low and the 3 recombinations 0.28 eV (22%) too high. In rev-vdW-DF2, 29 differences between them of over 0.2 eV (0.87 on average) were 58% off, and 86% had the right sign. So rev-vdW-DF2 missed our pass mark (0.2 eV and 25%, with differences under 50% off and 85% right in sign). RPBE met it. Trends between faces are barely tested. No measured case had a halogen, a precursor or a large ligand, or was on Mo or a silicide.", "A random 162 steps were searched again on PET-MAD alone, about three times as hard and from another seed. In rev-vdW-DF2 its top was over 0.1 eV lower (about 14% of a typical barrier) in 24, and that much higher in 11. Only 10 of the lower ones were converged saddles that lead to the products, and those were at most 0.5 eV lower.", "As a test of the program alone, VASP made r²SCAN+rVV10 single points on the same structures for 1099 steps of smaller fragments without spin. Its barriers differed from our DFT code's by a mean 0.004 eV (0.6% of their mean size), and by at most 0.03."], "outcome": "The top is a saddle that was converged on DFT's forces, with a negative curvature along its mode. DFT relaxations from its two sides gave the structures before and after it. Those could stop at 0.05 eV/Å, so either may be a shelf and no true minimum.", "top_above_the_reactants_eV": {"rev-vdW-DF2": 0.85, "r²SCAN+rVV10": 0.88, "optB88-vdW": 0.77, "RPBE": 0.72, "range": "0.16 eV, 20% of their mean size (0.11 eV without RPBE)"}, "reaction_energy_eV": {"rev-vdW-DF2": 0.58, "r²SCAN+rVV10": 0.68, "optB88-vdW": 0.5, "RPBE": 0.49, "range": "0.19 eV, 34% of their mean size (0.18 eV without RPBE)", "signs": "agree"}, "rates": {"about": "By transition-state theory, at kT/h over the highest in free energy of the top and the two sides, with no tunnelling, diffusion or count of equivalent paths. Where two fragments meet, a constant is per site, and is to be multiplied by both coverages. The adsorbate's atoms vibrate harmonically on a rigid slab, with imaginary modes and those under 50 cm⁻¹ raised to that, which understates the entropy of what is loosely bound.", "°C": [200, 300, 400], "forward": {"rev-vdW-DF2_zero_point_change_to_the_top_eV": -0.06, "rev-vdW-DF2_prefactor_over_the_top_at_300_°C_per_s": "9.1e+13", "log10_rate_constant_per_s": {"rev-vdW-DF2": [5.4, 7.0, 8.1], "r²SCAN+rVV10": [5.1, 6.7, 7.9], "optB88-vdW": [6.2, 7.7, 8.7], "RPBE": [6.8, 8.1, 9.1], "range": [1.7, 1.4, 1.2], "range_without_RPBE": [1.1, 1.0, 0.8]}}, "backward": {"rev-vdW-DF2_zero_point_change_to_the_top_eV": -0.05, "rev-vdW-DF2_prefactor_over_the_top_at_300_°C_per_s": "1.5e+13", "log10_rate_constant_per_s": {"rev-vdW-DF2": [10.8, 11.3, 11.6], "r²SCAN+rVV10": [11.5, 11.8, 12.0], "optB88-vdW": [10.7, 11.2, 11.5], "RPBE": [11.2, 11.6, 11.8], "range": [0.8, 0.6, 0.5], "range_without_RPBE": [0.8, 0.6, 0.5]}}}, "in_rev-vdW-DF2": {"apart": {"cyclo[CH(SiH2)CHCHCHCH]*": "Si to 2 Ru and 1 Si; H to 1 Ru; C to 1 Ru (×4)", "(Cp)*": "C to 1 Ru (×4); C to 1 Si", "SiH2*": "Si to 2 Ru and 2 Si"}, "along_the_path": {"before": {"eV_against_the_top_on_the_structures_mesh": -0.82, "parting_Si1–C4_Å": 1.96, "bonded": "Si to 2 Ru and 1 Si; H to 1 Ru; C to 1 Ru (×4)"}, "top": {"eV_against_the_top_on_the_structures_mesh": 0.0, "parting_Si1–C4_Å": 2.88, "bonded": "Si to 2 Ru and 1 Si; H to 1 Ru; C to 1 Ru (×2)"}, "after": {"eV_against_the_top_on_the_structures_mesh": -0.01, "parting_Si1–C4_Å": 3.24, "bonded": "Si to 2 Ru and 1 Si; H to 1 Ru; C to 1 Ru (×2)"}}, "at_the_top": {"bonds_to_the_slab_Å": {"Si1–Ru(s)": [2.3, 2.4], "Si1–Si(s)": [2.64], "H3–Ru(s)": [1.72], "C8–Ru(s)": [2.34], "C10–Ru(s)": [2.34]}, "own_bonds_Å": {"Si1–H2": 1.5, "Si1–H3": 1.76, "C4–C6": 1.41, "C6–C8": 1.42, "C8–C10": 1.49, "C4–C12": 1.41, "C10–C12": 1.43}, "bader_charge_e": 0.05, "bader_charges_e": {"Si1": 1.32, "C4": -0.11, "C6": -0.05, "C8": -0.14, "C10": -0.14, "C12": -0.05}, "work_function_eV": {"clean": 5.14, "with_it": 4.39}, "d_band_centre_of_the_bonded_atoms_when_clean_eV": -1.33, "largest_move_of_a_slab_atom_Å": 0.16, "wavenumbers_cm-1": "52i 56 98 116 143 223 235 288 342 399 530 565 583 597 711 721 739 788 810 829 873 928 939 994 1038 1047 1076 1225 1284 1332 1384 1407 1627 2085 3072 3081 3085 3121 3126", "structure_Å": "Si1 0.00 0.00 1.78; H2 -0.44 0.43 3.15; H3 1.28 1.21 1.72; C4 2.15 -1.43 3.06; H5 1.38 -0.90 3.63; C6 2.13 -2.80 2.75; H7 1.31 -3.49 2.94; C8 3.40 -3.18 2.21; H9 3.83 -4.16 2.41; C10 4.24 -1.95 2.21; H11 5.31 -2.00 2.42; C12 3.42 -0.91 2.74; H13 3.77 0.11 2.93; Si(s) -1.53 1.21 -0.01; Ru(s) 1.14 1.16 0.01; Ru(s) -0.54 -1.23 -0.09; Ru(s) 2.82 -3.60 -0.02; Ru(s) 4.45 -1.26 -0.01"}}, "run_times": ["a search for a fragment's poses with the learned potential PET-MAD (77 atoms): 332 s on 16 vCPUs (Intel Xeon).", "a search for a step's saddles with the learned potential PET-MAD (77 atoms): 883 s on 16 vCPUs (Intel Xeon).", "rev-vdW-DF2 search for a saddle and its ends in our DFT code, with the learned potential PET-MAD choosing the steps, 2 runs (77 atoms): 270 to 272 s each on 16 vCPUs (AMD EPYC, Intel Xeon).", "rev-vdW-DF2 relaxation of a slab in our DFT code (64 atoms): 22 s on 16 vCPUs (AMD EPYC).", "rev-vdW-DF2 single point on a slab in our DFT code, with a search for lower electronic states, 3 runs (64 to 77 atoms): 13 to 510 s each on 16 vCPUs (AMD EPYC, Intel Xeon).", "r²SCAN+rVV10 single point on a slab in our DFT code, with a search for lower electronic states, 2 runs (64 to 77 atoms): 79 to 268 s each on 16 vCPUs (AMD EPYC, Intel Xeon).", "optB88-vdW single point on a slab in our DFT code, with a search for lower electronic states, 2 runs (64 to 77 atoms): 22 to 37 s each on 16 vCPUs (AMD EPYC).", "RPBE single point on a slab in our DFT code, with a search for lower electronic states, 2 runs (64 to 77 atoms): 19 to 25 s each on 16 vCPUs (AMD EPYC).", "searches for saddles and their ends with a learned potential, and not DFT (77 atoms): 30 s on one shared H100.", "rev-vdW-DF2 force constants of an adsorbate by finite differences in our DFT code, 3 runs (77 atoms): 273 to 777 s each on 16 vCPUs (AMD EPYC)."]}